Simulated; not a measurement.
{"formula": "CaTiRuO6", "space_group": "P-3", "property": "Mössbauer parameters", "of": {"nucleus": "99Ru"}, "method": {"name": "r²SCAN", "program": "dft", "known_error": "In our tests its isomer shifts missed 11 measured ones by 0.06 mm/s on average, of a range of 1.9."}, "notes": ["The parameters are for atoms at rest. Velocities are for the γ ray of 89.4 keV. The coupling is eQVzz, for the excited level's tabulated quadrupole moment Q of +231 mb (Stone, IAEA, INDC(NDS)-0833, 2021).", "The hyperfine field rests on the calculated magnetic order, leaves out its orbital and dipolar parts, which can be as large, and isn't given as a value. In our tests on two oxides, with parallel spins, it was 0.9 and 2.9 times the measured one.", "The isomer shift is against Ru metal, from the density at the nucleus by a straight line that is fitted to the measured shifts of 11 sites. Four of those are complex ions, which we calculated in salts of our own choice. We haven't compared this nucleus's calculated couplings with measured ones.", "The gradients are those of the magnetic state, whose order, uneven filling of the orbitals or slight distortion can give a site a gradient or an asymmetry that the structure's symmetry forbids.", "The gradient at Ru depends on how its open d shell is filled, which spin–orbit coupling, left out here, can change. In our tests on four salts of Fe with nearly degenerate d orbitals, the splittings were mostly 1.6 to 3 times too large.", "The remaining notes are on the crystal's structure and ground state.", "Without a U, r²SCAN can turn an insulating oxide or halide with moments into a metal.", "r²SCAN can give a metal moments that are too large, or that the real one lacks, and can choose the wrong order."], "caution": "The crystal's structure or ground state is in some doubt; see the notes after the results.", "structure": {"cell": {"a": 5.101, "c": 9.966}, "sites": [["Ca", "1a", 0, 0, 0], ["Ca", "1b", 0, 0, 0.5], ["Ti", "2d", "1/3", "2/3", 0.2363], ["Ru", "2d", "1/3", "2/3", 0.7396], ["O", "6g", 0.005, 0.3742, 0.6414], ["O", "6g", 0.0076, 0.6371, 0.8541]], "relaxed_in": "r²SCAN", "starting_structure": "a calculated one from the Alexandria database"}, "values": {"sites": {"Ru": {"isomer_shift_mm_per_s": 0.28, "quadrupole_coupling_mm_per_s": -0.14, "Vzz_1e21_V_per_m2": -1.8, "asymmetry": 0.0, "Vzz_axis": "along c", "contact_hyperfine_field_T": null}}}, "ground_state": {"method": "r²SCAN", "program": "dft", "energy_above_hull_meV_per_atom": 75, "magnetic_order": "ferromagnetic"}, "notes_on_the_results": {"notes": ["At Ru the calculation gives a contact hyperfine field of −36.6 T, counted as positive along the crystal's net spin moment.", "By Löwdin's projections, Ru's d orbitals hold 5.88 electrons, and dxy + dx²−y² − (dxz + dyz)/2 − dz² is −0.06, with z along the axis of Vzz. These counts move charge from anions to cations, so they compare only between sites with like neighbours, and to about 0.03 electron. A positive imbalance makes Vzz more positive, but uneven p orbitals, which aren't counted, often outweigh it.", "The remaining notes are on the crystal's structure and ground state.", "The crystal's relaxation began in space group P-31c with 18 atoms in the primitive cell, and didn't keep that symmetry.", "The ground state's Fermi level lies about 0.3 eV below a gap of about 0.6 eV, with 2 holes between them for every 18 atoms.", "The ground state leaves out spin–orbit coupling, which is strong on Ru, and can change or remove the moments, and with them the order and any gap."]}, "run_times": {"this_property": ["r²SCAN single point with electric field gradients, 2 runs (36 atoms, spin-polarised): 2.4 min (128 k-points) and 4.2 min (250 k-points) on 16 vCPUs (AMD EPYC).", "r²SCAN single point (36 atoms, 240 k-points, spin-polarised): 4.5 min on 16 vCPUs (AMD EPYC).", "Together these used 3.0 vCPU-hours."]}}